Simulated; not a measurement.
{"formula": "Pb2PtBr8", "space_group": "C2/m", "property": "orbital make-up of the electronic states", "method": {"name": "r²SCAN+rVV10, with Löwdin's projections of the states", "program": "our DFT code", "known_error": "In our tests on 61 crystals, our DFT code and VASP agreed within 0.05 eV on a centre and 1 point on a share nine times in ten, but another choice of orbitals often changes a share by 10 to 60% of itself, and typically moves a centre by 0.1 eV, or by 0.3 for an early metal's d and 0.7 for a metal's p."}, "notes": ["Our DFT code projects the states on free atoms' orbitals, made orthogonal by Löwdin's method, and our own script averages over energy, so counts and shares are approximate.", "A shell's centre is the mean energy of the middle 80% of its filled states, over all its element's atoms, and its marks are the means around their 10% and 90% points. Its count includes its share of the bonds, so a formally empty shell has one too.", "Energies are from the valence-band top, and states are counted down to −12 eV, or −17 for Pb 6s, Pb 6p and Br 4p. A shell may have gaps between its marks, so its centre is a mean and needn't be a level. Weight in a distant band can pull a mark far out, and the centre too.", "The shares of the highest filled and the lowest empty state are means over any states that are degenerate with them. Those within 0.3 eV can differ, since a flatter band nearby can outweigh that state.", "The rest of the states lies in shells that aren't named, such as most elements' outer s, or in no orbital, as between the atoms. Most metals' empty p shells aren't projected on, so their neighbours' counts and shares take in part of that weight.", "These states are calculated without spin–orbit coupling, which would split Br 4p, Pb 6p and Pt 5d.", "The remaining notes are on the crystal's structure and ground state.", "In our tests on compounds of Rh, Ir, Pd, Pt or Au with oxygen or a halogen, the gap in r²SCAN+rVV10 was typically 30 to 50% narrower than HSE06's, which may itself be too wide."], "structure": {"cell": {"a": 13.951, "b": 6.776, "c": 7.485, "beta": 92.82}, "sites": [["Pb", "4i", 0.1368, 0, 0.545], ["Pt", "2a", 0, 0, 0], ["Br", "4i", 0.1749, 0, 0.9432], ["Br", "4i", 0.322, 0, 0.4197], ["Br", "8j", 0.0338, 0.2513, 0.2346]], "relaxed_in": "r²SCAN+rVV10", "starting_structure": "a calculated one from the Alexandria database"}, "values": {"filled_shells": {"Pb 6s": {"electrons_per_atom": 2.0, "centre_eV": -6.75, "lower_mark_eV": -7.8, "upper_mark_eV": -1.3}, "Pb 6p": {"electrons_per_atom": 1.4, "centre_eV": null, "lower_mark_eV": null, "upper_mark_eV": -1.3}, "Pt 5d": {"electrons_per_atom": 8.3, "centre_eV": -3.75, "lower_mark_eV": -5.1, "upper_mark_eV": -1.0}, "Br 4p": {"electrons_per_atom": 5.3, "centre_eV": -1.92, "lower_mark_eV": -4.5, "upper_mark_eV": -0.6}}, "shares_within_0.3_eV_of_the_valence_band_top_percent": {"Br 4p": 78, "Pb 6s": 10, "Pt 5d": 10, "Pb 6p": 1, "the rest": 1}, "shares_within_0.3_eV_of_the_conduction_band_bottom_percent": {"Br 4p": 59, "Pt 5d": 35, "Pb 6p": 2, "the rest": 4}, "shares_of_the_highest_filled_state_percent": {"Br 4p": 75, "Pt 5d": 13, "Pb 6s": 11, "the rest": 1}, "shares_of_the_lowest_empty_state_percent": {"Br 4p": 55, "Pt 5d": 35, "Pb 6p": 5, "the rest": 6}}, "ground_state": {"method": "r²SCAN+rVV10", "program": "our DFT code", "energy_above_hull_meV_per_atom": 65, "magnetic_order": "none"}, "notes_on_the_results": {"notes": ["Part of Pb 6p lies far down, among the s bands, which pull its lower mark down to −14.1 eV, and can pull its centre too, which comes out at −3.75 eV, so neither is given as a value."]}, "run_times": {"this_property": ["Our DFT code, r²SCAN+rVV10 single point with density of states (11 atoms, 4×4×4 k-mesh, 648-point k-mesh for the density of states): 40 s on 16 vCPUs (Intel Xeon)."]}}